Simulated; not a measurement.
{"formula": "Ir4CuAl5", "space_group": "P4/mmm", "property": "relaxed structure and formation energy", "method": {"name": "r²SCAN", "program": "our DFT code", "known_error": "On alloys and other crystals with few anions or none in our tests, it missed measured formation enthalpies by 0.05 eV per atom and volumes by 1.5% on average. Its competing phases and elements may have used any of our builds. Put on one zero, their energies agreed within 0.13 meV per atom in nine of ten, but about one magnetic run in fifty ended in another state."}, "notes": ["A learned potential took the relaxation's first steps, and DFT finished it. No distortion of lower symmetry was looked for, except any that an order of spins or orbitals brings, so the crystal may be unstable against one.", "The values with spin–orbit coupling rest on a further run, with no atom moved. All the others leave it out. In our tests on six compounds, our DFT code and VASP differed by 0.01 eV per atom on average in the coupling's effect on the formation energy.", "The hull is built from a list of measured and predicted phases of these elements, in the same method. Most of those were relaxed by a learned potential and then loosely by DFT, which in a few left the potential's cell as it was.", "In our tests the cohesive energies of 22 transition metals missed by 0.4 eV per atom on average, and a compound carries its elements' errors in proportion.", "The states at the Fermi level are averaged over about 0.1 eV.", "A label such as Ir1 counts that element's sites, in the structure's order.", "The formation energy is relative to fcc Ir, fcc Cu and fcc Al.", "Our list of phases has no other structure of this formula, so none was compared."], "values": {"formation_energy_eV_per_atom": -0.883, "energy_above_hull_meV_per_atom": 29, "cohesive_energy_eV_per_atom": 5.92, "band_gap_eV": 0.0, "states_at_fermi_level_per_eV_per_atom": 0.19, "unenhanced_sommerfeld_coefficient_mJ_per_K2_per_mol_of_atoms": 0.44, "density_g_per_cm3": 12.07, "volume_Å3_per_atom": 13.31, "magnetic_order": "none", "formation_energy_with_spin_orbit_eV_per_atom": -0.861, "band_gap_with_spin_orbit_eV": 0.0, "states_at_fermi_level_with_spin_orbit_per_eV_per_atom": 0.19, "dimensions_of_bonding": 3, "is_polar": false, "nearest_neighbours_Å": {"Cu–Al": 2.56, "Ir–Al": 2.59}, "neighbours": {"Ir1": "8 Al at 2.59 Å, 1 Cu at 2.97 Å and 5 Ir (4 at 2.97 and 1 at 3.04 Å)", "Ir2": "8 Al (4 at 2.59 and 4 at 2.60 Å) and 6 Ir (4 at 2.97, 1 at 3.02 and 1 at 3.04 Å)", "Cu": "8 Al at 2.56 Å, 2 Ir at 2.97 Å and 4 Cu at 2.97 Å", "Al1": "8 Ir at 2.59 Å and 6 Al (4 at 2.97 and 2 at 3.03 Å)", "Al2": "4 Cu at 2.56 Å, 4 Ir at 2.59 Å and 6 Al (1 at 2.92, 4 at 2.97 and 1 at 3.03 Å)", "Al3": "8 Ir (4 at 2.59 and 4 at 2.60 Å) and 6 Al (4 at 2.97 and 2 at 3.03 Å)"}, "lowest_mixture_of_other_formulas": [{"formula": "IrAl", "space_group": "Pm-3m", "share_of_atoms": 0.6, "formation_energy_eV_per_atom": -1.037, "structure_is_from": "the Materials Project"}, {"formula": "IrCuAl2", "space_group": "Cmme", "share_of_atoms": 0.4, "formation_energy_eV_per_atom": -0.723, "structure_is_from": "the Materials Project"}], "energy_above_that_mixture_meV_per_atom": 29}, "structure": {"cell": {"a": 2.975, "c": 15.039}, "sites": [["Ir", "2g", 0, 0, 0.1974], ["Ir", "2g", 0, 0, 0.3997], ["Cu", "1a", 0, 0, 0], ["Al", "1d", 0.5, 0.5, 0.5], ["Al", "2h", 0.5, 0.5, 0.097], ["Al", "2h", 0.5, 0.5, 0.2983]], "relaxed_in": "r²SCAN", "before_relaxation": {"source": "a calculated one from the Alexandria database", "space_group": "P4/mmm", "cell": {"a": 2.989, "c": 15.294}, "sites": [["Ir", "2g", 0, 0, 0.1975], ["Ir", "2g", 0, 0, 0.3997], ["Cu", "1a", 0, 0, 0], ["Al", "1d", 0.5, 0.5, 0.5], ["Al", "2h", 0.5, 0.5, 0.0971], ["Al", "2h", 0.5, 0.5, 0.2985]]}}, "notes_on_the_results": {"notes": ["No lower state came from starting with parallel spins.", "Its electrons could fill whole bands, but these overlap the next by at least 0.72 eV."]}, "run_times": {"relaxation_and_ground_state": ["The learned potential PET-MAD, first guess at the structure, which DFT may not use (10 atoms): 11 s on 4 vCPUs (AMD EPYC).", "Our DFT code, r²SCAN single point, 5 runs (10 atoms): from 10 s (64 k-points, spin-polarised) to 21 s (676 k-points) on 4 vCPUs (AMD EPYC), summing to 71 s.", "Our DFT code, r²SCAN relaxation, 2 runs (10 atoms): 7 s (324 k-points, 5 steps) and 10 s (676 k-points, 4 steps) on 16 vCPUs (AMD EPYC).", "Our DFT code, r²SCAN single point with band energies, 2 runs (10 atoms, 507 k-points): 7 s (bands at 169 k-points) and 10 s (bands at 521 k-points) on 16 vCPUs (AMD EPYC).", "Our DFT code, r²SCAN single point with band energies, 2 runs (10 atoms, 507 k-points): 14 s (bands at 54 k-points) and 14 s (bands at 30 k-points) on 4 vCPUs (AMD EPYC).", "Our DFT code, r²SCAN single point with density of states (10 atoms, 162 k-points, 1,296-point k-mesh for the density of states): 20 s on 4 vCPUs (AMD EPYC).", "Our DFT code, r²SCAN+SOC single point with density of states (10 atoms, 162 k-points, 1,296-point k-mesh for the density of states): 20 s on 16 vCPUs (AMD EPYC).", "Together these used 23 vCPU-minutes."]}}